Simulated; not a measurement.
{"formula": "Mn2Pd4AlSn", "space_group": "R-3m", "property": "orbital make-up of the electronic states", "method": {"name": "r²SCAN, with Löwdin's projections of the states", "program": "our DFT code", "known_error": "In our tests on 61 crystals, our DFT code and VASP agreed within 0.05 eV on a centre and 1 point on a share nine times in ten, but another choice of orbitals often changes a share by 10 to 60% of itself, and typically moves a centre by 0.1 eV, or by 0.3 for an early metal's d and 0.7 for a metal's p."}, "notes": ["Our DFT code projects the states on free atoms' orbitals, made orthogonal by Löwdin's method, and our own script averages over energy, so counts and shares are approximate.", "A shell's centre is the mean energy of the middle 80% of its filled states, over all its element's atoms, and its marks are the means around their 10% and 90% points. Its count includes its share of the bonds, so a formally empty shell has one too.", "Energies are from the Fermi level, and states are counted down to −12 eV, or −17 for Al 3p, Sn 5s and Sn 5p. A shell may have gaps between its marks, so its centre is a mean and needn't be a level. Weight in a distant band can pull a mark far out, and the centre too.", "Densities of states are of both spins, and are converged to about 5%, except beside narrow peaks and in dips. Those at the Fermi level are averaged over about 0.1 eV, so beside a steep edge they take in its tail.", "The rest of the states lies in shells that aren't named, such as most elements' outer s, or in no orbital, as between the atoms. Most metals' empty p shells aren't projected on, so their neighbours' counts and shares take in part of that weight.", "These states are calculated without spin–orbit coupling, which would split Sn 5p.", "The remaining notes are on the crystal's structure and ground state.", "r²SCAN can give a metal moments that are too large, or that the real one lacks, and can choose the wrong order."], "structure": {"cell": {"a": 4.424, "c": 21.864}, "sites": [["Mn", "6c", 0, 0, 0.2507], ["Pd", "6c", 0, 0, 0.1184], ["Pd", "6c", 0, 0, 0.3711], ["Al", "3a", 0, 0, 0], ["Sn", "3b", 0, 0, 0.5]], "relaxed_in": "r²SCAN", "starting_structure": "a calculated one, made by putting other elements into a structure from the Materials Project or the Crystallography Open Database and relaxing it with the learned potential PET-OMat"}, "values": {"filled_shells": {"Mn 3d": {"electrons_per_atom": 5.4, "centre_eV": -3.36, "lower_mark_eV": -5.1, "upper_mark_eV": -1.7}, "Pd 4d": {"electrons_per_atom": 9.4, "centre_eV": -3.62, "lower_mark_eV": -5.3, "upper_mark_eV": -1.9}, "Al 3p": {"electrons_per_atom": 2.4, "centre_eV": -3.67, "lower_mark_eV": -6.1, "upper_mark_eV": -0.5}, "Sn 5s": {"electrons_per_atom": 1.4, "centre_eV": -8.34, "lower_mark_eV": -9.9, "upper_mark_eV": -2.5}, "Sn 5p": {"electrons_per_atom": 3.1, "centre_eV": -3.77, "lower_mark_eV": -6.2, "upper_mark_eV": -0.5}}, "states_at_the_fermi_level_per_eV_per_atom": 0.33, "mean_states_per_eV_per_atom_in_ranges_from_the_fermi_level": {"−1.5 to 0 eV": 0.39, "−0.3 to 0 eV": 0.37, "0 to 0.3 eV": 0.35, "0 to 1.5 eV": 0.38}, "shares_at_the_fermi_level_percent": {"Pd 4d": 28, "Mn 3d": 19, "Al 3p": 16, "Sn 5p": 15, "Sn 5s": 2, "the rest": 19}, "states_at_the_fermi_level_per_eV_per_atom_of_its_element": {"Mn 3d": 0.26, "Pd 4d": 0.19, "Al 3p": 0.42, "Sn 5s": 0.063, "Sn 5p": 0.41}}, "ground_state": {"method": "r²SCAN", "program": "our DFT code", "energy_above_hull_meV_per_atom": 9, "magnetic_order": "ferromagnetic"}, "notes_on_the_results": {"notes": ["Within 1.5 eV of the Fermi level the density of states, per eV and atom and averaged over about 0.1 eV, is highest (0.62) at −0.85 eV. Within 1.5 eV of the Fermi level it is lowest (0.19) at −1.40 eV."]}, "run_times": {"this_property": ["Our DFT code, r²SCAN single point with density of states (8 atoms, 10×10×10 k-mesh, 17×17×17 k-mesh for the density of states, spin-polarised): 57 s on 16 vCPUs (AMD EPYC)."]}}